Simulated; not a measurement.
{"formula": "Ba3ScGa2O8", "space_group": "C2/m", "property": "relaxed structure and formation energy", "method": {"name": "r²SCAN", "program": "dft", "known_error": "On oxides and halides in our tests, it missed measured formation enthalpies by 0.07 eV per atom and volumes by 1% on average. Its competing phases and elements may have used any of our builds. Put on one zero, their energies agreed within 0.13 meV per atom in nine of ten, but about one magnetic run in fifty ended in another state."}, "notes": ["A learned potential took the relaxation's first steps, and DFT finished it. No distortion of lower symmetry was looked for, except any that an order of spins or orbitals brings, so the crystal may be unstable against one.", "The hull is built from a list of measured and predicted phases of these elements, in the same method. Most of those were relaxed by a learned potential and then loosely by DFT, which in a few left the potential's cell as it was.", "In our tests the cohesive energies of 22 transition metals missed by 0.4 eV per atom on average, and a compound carries its elements' errors in proportion.", "A label such as Ba1 counts that element's sites, in the structure's order.", "The formation energy is relative to bcc Ba, hcp Sc (ferromagnetic in r²SCAN, unlike the real metal; the moments lower that metal by about 40 meV per Sc atom), α-Ga and O₂ molecules.", "Our list of phases has no other structure of this formula, so none was compared.", "Where the moments lie on non-metals, the gap in r²SCAN can be far narrower than a hybrid functional's.", "r²SCAN can choose the wrong magnetic order, or give one to a crystal that really has none."], "caution": "Some of these results are doubtful; see the notes after them.", "structure": {"cell": {"a": 10.1, "b": 5.796, "c": 7.427, "beta": 93.19}, "sites": [["Ba", "2a", 0, 0, 0], ["Ba", "4i", 0.3325, 0, 0.3419], ["Sc", "2c", 0, 0, 0.5], ["Ga", "4i", 0.3398, 0, 0.7684], ["O", "4i", 0.1609, 0, 0.7054], ["O", "4i", 0.3854, 0, 0.0106], ["O", "8j", 0.0906, 0.2464, 0.3423]], "relaxed_in": "r²SCAN", "before_relaxation": {"source": "a calculated one from the Alexandria database", "space_group": "P-3m1", "cell": {"a": 5.87, "c": 7.576}, "sites": [["Ba", "1a", 0, 0, 0], ["Ba", "2d", "1/3", "2/3", 0.3452], ["Sc", "1b", 0, 0, 0.5], ["Ga", "2d", "1/3", "2/3", 0.7734], ["O", "2d", "1/3", "2/3", 0.0125], ["O", "6i", 0.1652, 0.8348, 0.671]]}}, "values": {"formation_energy_eV_per_atom": -2.733, "energy_above_hull_meV_per_atom": 60, "cohesive_energy_eV_per_atom": 5.49, "band_gap_eV": 1.03, "gap_is_direct": false, "least_direct_gap_eV": 1.21, "density_g_per_cm3": 5.54, "volume_Å3_per_atom": 15.5, "magnetic_order": "ferromagnetic", "kind_of_order_is_decided_in_this_method": false, "net_moment_μB_per_formula_unit": 1.0, "dimensions_of_bonding": 3, "is_polar": false, "nearest_neighbours_Å": {"Ga–O": 1.83, "Sc–O": 2.09, "Ba–O": 2.55}, "neighbours": {"Ba1": "10 O (2 at 2.80, 4 at 3.01 and 4 at 3.12 Å)", "Ba2": "9 O at 2.55 to 2.99 Å [1 more O at 3.29 Å]", "Sc": "6 O (4 at 2.09 and 2 at 2.17 Å) [ScO₆ octahedron, angles 86 to 94°]", "Ga": "4 O (1 at 1.83 and 3 at 1.84 Å) [GaO₄ tetrahedron, angles 106 to 116°]", "O1": "1 Ga at 1.84 Å, 1 Sc at 2.17 Å (Ga–O–Sc 150°) and 3 Ba (1 at 2.80 and 2 at 2.92 Å)", "O2": "1 Ga at 1.83 Å and 3 Ba (1 at 2.55 and 2 at 3.12 Å)", "O3": "1 Ga at 1.84 Å, 1 Sc at 2.09 Å (Ga–O–Sc 170°) and 4 Ba at 2.83 to 3.01 Å"}, "shortest_distances_of_other_pairs_Å": {"Ba–Ga": 3.16, "Ba–Sc": 3.52, "Sc–Ga": 3.87}, "lowest_mixture_of_other_formulas": [{"formula": "Ba2ScGaO5", "space_group": "Cmcm", "share_of_atoms": 0.643, "formation_energy_eV_per_atom": -3.043, "structure_is_from": "our own calculations"}, {"formula": "BaGa2O4", "space_group": "Cmc2_1", "share_of_atoms": 0.25, "formation_energy_eV_per_atom": -2.454, "structure_is_by_analogy": true}, {"formula": "BaO2", "space_group": "I4/mmm", "share_of_atoms": 0.107, "formation_energy_eV_per_atom": -2.087, "structure_is_from": "the Materials Project"}], "energy_above_that_mixture_meV_per_atom": 60}, "notes_on_the_results": {"notes": ["The crystal's relaxation began in space group P-3m1 with 14 atoms in the primitive cell, and didn't keep that symmetry.", "Through its 10 O, Ba1 shares faces with 4 Ba and 2 Sc, edges with 4 Ba and 4 Ga, and corners with 4 Ba and 2 Ga. Through its 9 O, Ba2 shares faces with 3 Ba and 2 Sc, edges with 3 Ba, 1 Sc and 4 Ga, and corners with 8 Ba and 1 Ga. Through its 6 O, Sc shares faces with 6 Ba, edges with 2 Ba, and corners with 6 Ga. Through its 4 O, Ga shares edges with 6 Ba, and corners with 2 Ba and 3 Sc.", "The magnetic order is undecided, since the lowest states are too close to rank with confidence.", "The gap depends on the order: in r²SCAN and on the same k-points, another state, with opposed spins and no net moment, has a gap that is 0.12 eV wider.", "The band gap is indirect, from Γ to a point near k = (0.89, 0, −0.34). Both edges of the gap belong to the minority spin. The least direct gap within one spin lies at a point near k = (0.8, 0, −0.27). Here k is in the reciprocal axes of the conventional cell."]}, "run_times": {"relaxation_and_ground_state": ["The learned potential PET-MAD, first guess at the structure, which DFT may not use (14 atoms): 19 s on 4 vCPUs (AMD EPYC).", "r²SCAN single point, 4 runs (14 atoms): from 11 s (144 k-points, light settings) to 31 s (144 k-points, spin-polarised, light settings) on 4 vCPUs (AMD EPYC), summing to 71 s.", "r²SCAN single point, 12 runs (spin-polarised): from 10 s (28 atoms, 72 k-points, light settings) to 48 s (28 atoms, 288 k-points) on 16 vCPUs (AMD EPYC), summing to 4.8 min.", "r²SCAN relaxation, 3 runs (spin-polarised): from 13 s (14 atoms, 240 k-points, 6 steps) to 96 s (28 atoms, 96 k-points, 10 steps) on 16 vCPUs (AMD EPYC), summing to 3.0 min.", "r²SCAN single point with band energies, 4 runs (14 atoms, 180 k-points, spin-polarised): from 12 s (bands at 23 k-points) to 19 s (bands at 91 k-points) on 16 vCPUs (AMD EPYC), summing to 55 s.", "Together these used 2.4 vCPU-hours."]}}